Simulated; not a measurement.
{"formula": "Cs3GdO3", "space_group": "C2/m", "property": "electric field gradients and quadrupole couplings", "method": {"name": "r²SCAN+rVV10", "program": "dft", "known_error": "In our tests on 74 crystals, none a known magnet or with a U, 83 quadrupole couplings lay typically 10% from the measured ones, but small ones can be far off, and in four salts with nearly degenerate d orbitals Fe's Mössbauer splittings were mostly 1.6 to 3 times too large."}, "notes": ["The gradients are for atoms at rest. Vzz is the tensor's principal value of largest size. A coupling is the size of eQVzz/h, for the isotope's tabulated quadrupole moment Q (Stone, IAEA, INDC(NDS)-0833, 2021). A site's number counts its element's sites in the structure's order.", "Spin–orbit coupling is left out, which can move the gradients at and beside Gd. In our tests it moved some heavy elements' by next to nothing, and Bi's in Bi₂Se₃ by over half.", "The gradient at Gd is less sure than the known error says: in our tests on three metals, Gd's was 0.4 to 1.6 times the measured one.", "The gradients are those of the magnetic state, whose order, uneven filling of the orbitals or slight distortion can give a site a gradient or an asymmetry that the structure's symmetry forbids. Where it makes a site's atoms differ, the largest is given. An NQR line leaves out the hyperfine field of that order, which would split it.", "The remaining notes are on the crystal's structure and ground state.", "The gap in r²SCAN+rVV10 is typically 20 to 30% too narrow, by our tests.", "r²SCAN+rVV10 can choose the wrong magnetic order, or give one to a crystal that really has none."], "structure": {"cell": {"a": 7.951, "b": 12.556, "c": 7.562, "beta": 100.7}, "sites": [["Cs", "4g", 0, 0.2062, 0], ["Cs", "4h", 0, 0.262, 0.5], ["Cs", "4i", 0.357, 0, 0.1472], ["Gd", "4i", 0.1757, 0, 0.6532], ["O", "4i", 0.1035, 0, 0.3544], ["O", "8j", 0.1955, 0.3608, 0.2303]], "relaxed_in": "r²SCAN+rVV10", "starting_structure": "a calculated one, made by putting other elements into a structure from the Materials Project or the Crystallography Open Database and relaxing it with the learned potential PET-OMat"}, "values": {"sites": {"Cs1": {"Vzz_1e21_V_per_m2": -3.76, "asymmetry": 0.57, "isotope": "133Cs", "quadrupole_coupling_size_MHz": 0.312, "highest_NQR_line_MHz": 0.065}, "Cs2": {"Vzz_1e21_V_per_m2": -10.6, "asymmetry": 0.61, "isotope": "133Cs", "quadrupole_coupling_size_MHz": 0.879, "highest_NQR_line_MHz": 0.181}, "Cs3": {"Vzz_1e21_V_per_m2": -16.8, "asymmetry": 0.01, "isotope": "133Cs", "quadrupole_coupling_size_MHz": 1.4, "highest_NQR_line_MHz": 0.299}, "Gd": {"Vzz_1e21_V_per_m2": 25.9, "asymmetry": 0.46, "isotope": "155Gd", "quadrupole_coupling_size_MHz": 795, "highest_NQR_line_MHz": 412}, "O1": {"Vzz_1e21_V_per_m2": -2.71, "asymmetry": 0.56, "Vzz_axis": "at 40° to its shortest bond (to Gd)", "isotope": "17O", "quadrupole_coupling_size_MHz": 1.68, "highest_NQR_line_MHz": 0.478}, "O2": {"Vzz_1e21_V_per_m2": -3.5, "asymmetry": 0.31, "Vzz_axis": "towards a neighbouring Gd", "isotope": "17O", "quadrupole_coupling_size_MHz": 2.17, "highest_NQR_line_MHz": 0.638}}}, "ground_state": {"method": "r²SCAN+rVV10", "program": "dft", "energy_above_hull_meV_per_atom": 52, "magnetic_order": "antiferromagnetic"}, "notes_on_the_results": {"notes": ["By Löwdin's projections, O1's p orbital along the axis of Vzz holds 1.65 electrons, and the two across it 1.64 each on average; O2's p orbital along the axis of Vzz holds 1.66 electrons, and the two across it 1.63 each on average. These counts move charge from anions to cations, so they compare only between sites with like neighbours, and to about 0.03 electron. In our tests an imbalance of under 0.2 electron followed the gradient poorly.", "The remaining notes are on the crystal's structure and ground state.", "Another structure of this formula, one built by analogy in space group P2_1/c, lies 14 meV per atom below the crystal."]}, "run_times": {"this_property": ["r²SCAN+rVV10 single point with electric field gradients (14 atoms, 5×5×5 k-mesh, spin-polarised): 60 s on 16 vCPUs (Intel Xeon).", "r²SCAN+rVV10 single point (14 atoms, 5×5×5 k-mesh, spin-polarised): 91 s on 16 vCPUs (Intel Xeon).", "Together these used 40 vCPU-minutes."]}}